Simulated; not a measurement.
{"formula": "Nb2V3Mo2", "space_group": "R-3m", "property": "electric field gradients and quadrupole couplings", "method": {"name": "r²SCAN", "program": "dft", "known_error": "In our tests on 74 crystals, none a known magnet or with a U, 83 quadrupole couplings lay typically 10% from the measured ones, but small ones can be far off, and in four salts with nearly degenerate d orbitals Fe's Mössbauer splittings were mostly 1.6 to 3 times too large."}, "notes": ["The gradients are for atoms at rest. Vzz is the tensor's principal value of largest size. A coupling is the size of eQVzz/h, for the isotope's tabulated quadrupole moment Q (Stone, IAEA, INDC(NDS)-0833, 2021). A site's number counts its element's sites in the structure's order.", "The gradients are those of the magnetic state, whose order, uneven filling of the orbitals or slight distortion can give a site a gradient or an asymmetry that the structure's symmetry forbids. Where it makes a site's atoms differ, the largest is given. An NQR line leaves out the hyperfine field of that order, which would split it."], "caution": "Some of these results are doubtful; see the notes after them.", "structure": {"cell": {"a": 4.435, "c": 18.959}, "sites": [["Nb", "6c", 0, 0, 0.4267], ["V", "3a", 0, 0, 0], ["V", "6c", 0, 0, 0.146], ["Mo", "6c", 0, 0, 0.2838]], "relaxed_in": "r²SCAN", "starting_structure": "a calculated one from the Alexandria database"}, "values": {"sites": {"Nb": {"Vzz_1e21_V_per_m2": -1.61, "asymmetry": 0.87, "Vzz_axis": "along its bonds to Mo and V", "isotope": "93Nb", "quadrupole_coupling_size_MHz": 12.4, "highest_NQR_line_MHz": 1.94}, "V1": {"Vzz_1e21_V_per_m2": 0.33, "asymmetry": 0.61, "isotope": "51V", "quadrupole_coupling_size_MHz": 0.413, "highest_NQR_line_MHz": 0.085}, "V2": {"Vzz_1e21_V_per_m2": 0.54, "asymmetry": 0.79, "isotope": "51V", "quadrupole_coupling_size_MHz": 0.678, "highest_NQR_line_MHz": 0.136}, "Mo": {"Vzz_1e21_V_per_m2": -1.12, "asymmetry": 0.46, "isotope": "95Mo", "quadrupole_coupling_size_MHz": 0.596, "highest_NQR_line_MHz": 0.172}}}, "ground_state": {"method": "r²SCAN", "program": "dft", "energy_above_hull_meV_per_atom": 67, "magnetic_order": "antiferromagnetic", "kind_of_order_is_decided_in_this_method": false}, "notes_on_the_results": {"notes": ["At Nb, a coarser mesh of k-points changes the gradient by 6%.", "By Löwdin's projections, Nb's d orbitals hold 4.46 electrons, and dxy + dx²−y² − (dxz + dyz)/2 − dz² is +0.01, with z along the axis of Vzz. These counts move charge from anions to cations, so they compare only between sites with like neighbours, and to about 0.03 electron. A positive imbalance makes Vzz more positive, but uneven p orbitals, which aren't counted, often outweigh it.", "At V1, V2 and Mo, a coarser mesh of k-points may change the gradient by up to a quarter, or by 0.04 × 10²¹ V/m² where it is small.", "Where the asymmetry is near 1, Vzz's sign and axis say little.", "The remaining notes are on the crystal's structure and ground state.", "The magnetic order is undecided, since the lowest states are too close to rank with confidence. DFT often gives a metal weak moments that the real one lacks, so this one's may not be real.", "In its magnetic order, a distortion strains the crystal by up to 1.3%, which is averaged out in the structure that is given."]}, "run_times": {"this_property": ["r²SCAN single point with electric field gradients, 2 runs (14 atoms, spin-polarised): 45 s (420 k-points) and 60 s (864 k-points) on 16 vCPUs (AMD EPYC).", "r²SCAN single point (14 atoms, 432 k-points, spin-polarised): 64 s on 16 vCPUs (AMD EPYC).", "Together these used 45 vCPU-minutes."]}}